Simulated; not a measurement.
{"formula": "Sr3CdPtO6", "space_group": "R-3c", "property": "lattice thermal conductivity", "of": {"temperature_K": 600}, "method": {"name": "the phonons' Boltzmann equation with three-phonon, four-phonon and isotope scattering, and wave-like tunnelling between branches, on forces from r²SCAN", "program": "The DFT code, phono3py 4.13 and FourPhonon 1.3, with our own scripts for the force constants", "known_error": "In our test of r²SCAN near 300 K on 7 crystals with such strongly damped phonons, it was typically a factor of 1.4 from the measured value, and mostly too low."}, "notes": ["The conductivity is a mean over directions, for the perfect lattice as it is at 0 K, whether or not that survives to this temperature.", "The force constants were fitted to the forces in 64 randomly displaced supercells, with Born charges found by perturbation theory with r²SCAN.", "The strongest bonds set the cubic forces' share, which says little of a loosely held atom.", "The carriers' medians are weighted by the heat that each mode carries, and that of the free path needn't be the product of the other two. These medians follow whichever modes still carry the heat, so more scattering can raise them.", "Branches are counted from the lowest at each wavevector.", "The phonons' mesh has 375 wavevectors, and a listed mode's share of the heat is that of all its equivalent wavevectors together. The modes nearest Γ also stand for the longer waves that the mesh misses, so their shares, and those of the lowest frequencies, depend on the mesh.", "Tunnelling between branches is in the conductivity, and is left out of the shares of the heat and of the medians.", "Wavevectors q are in the reciprocal axes of the conventional cell.", "The values leave out spin–orbit coupling.", "The remaining notes are on the crystal's structure and ground state.", "In our tests on compounds of Rh, Ir, Pd, Pt or Au with oxygen or a halogen, the gap in r²SCAN was typically 30 to 50% narrower than HSE06's, which may itself be too wide."], "caution": "Some of these results are doubtful; see the notes after them.", "structure": {"cell": {"a": 9.637, "c": 11.674}, "sites": [["Sr", "18e", 0.3636, 0, 0.25], ["Cd", "6a", 0, 0, 0.25], ["Pt", "6b", 0, 0, 0], ["O", "36f", 0.0222, 0.1787, 0.3942]], "relaxed_in": "r²SCAN", "starting_structure": "a measured one from the Crystallography Open Database"}, "values": {"conductivity_W_per_m_K": 2.3, "conductivity_by_axis_W_per_m_K": {"a": 2.0, "b": 2.0, "c": 3.0}, "isotopically_pure_conductivity_W_per_m_K": 2.3, "conductivity_in_100_nm_grains_W_per_m_K": 2.0, "conductivity_by_axis_within_one_100_nm_grain_W_per_m_K": {"a": 1.7, "b": 1.7, "c": 2.6}, "frequency_below_which_heat_is_carried_in_100_nm_grains_cm-1": {"50%": 70, "90%": 202}, "percent_of_heat_by_the_lowest_three_branches_in_100_nm_grains": 62, "lattice_thermal_diffusivity_mm2_per_s": 0.83, "isochoric_heat_capacity_MJ_per_m3_K": 2.77, "heat_carriers": {"median_free_path_nm": 12, "median_speed_km_per_s": 2.7, "median_lifetime_ps": 3.8, "percent_of_heat_capacity_that_carries_half_the_heat": 0.89}, "frequency_below_which_heat_is_carried_cm-1": {"50%": 63, "90%": 180}, "percent_of_heat_by_frequency_cm-1": {"0 to 50": 39, "50 to 100": 37, "100 to 150": 11, "150 to 200": 5, "200 to 250": 2, "250 to 300": 1, "300 to 350": 1, "over 350": 4}, "percent_of_heat_by_branch": {"1": 20, "2": 23, "3": 25, "4": 3, "5": 3, "6": 2, "7 to 66": 24}, "modes_that_carry_the_most_heat": [{"branch": 3, "at": "q = (1/5, 0, 0)", "equivalent_wavevectors": 6, "frequency_cm-1": 40, "speed_km_per_s": 4.9, "lifetime_ps": 11, "percent_of_heat": 6.2}, {"branch": 3, "at": "q = (0, 0, 1/5)", "equivalent_wavevectors": 2, "frequency_cm-1": 33, "speed_km_per_s": 5.7, "lifetime_ps": 22, "percent_of_heat": 3.7}, {"branch": 1, "at": "q = (1/5, 0, 0)", "equivalent_wavevectors": 6, "frequency_cm-1": 22, "speed_km_per_s": 2.8, "lifetime_ps": 18, "percent_of_heat": 3.2}, {"branch": 3, "at": "q = (1/5, 0, 1/5)", "equivalent_wavevectors": 6, "frequency_cm-1": 51, "speed_km_per_s": 5.0, "lifetime_ps": 6.6, "percent_of_heat": 3.0}, {"branch": 3, "at": "q = (0, 1/5, 1/5)", "equivalent_wavevectors": 6, "frequency_cm-1": 50, "speed_km_per_s": 4.9, "lifetime_ps": 6.6, "percent_of_heat": 2.9}, {"branch": 2, "at": "q = (0, 1/5, 1/5)", "equivalent_wavevectors": 6, "frequency_cm-1": 30, "speed_km_per_s": 3.0, "lifetime_ps": 15, "percent_of_heat": 2.5}, {"branch": 2, "at": "q = (1/5, 0, 1/5)", "equivalent_wavevectors": 6, "frequency_cm-1": 29, "speed_km_per_s": 3.0, "lifetime_ps": 14, "percent_of_heat": 2.3}, {"branch": 2, "at": "q = (1/5, 0, 0)", "equivalent_wavevectors": 6, "frequency_cm-1": 23, "speed_km_per_s": 2.8, "lifetime_ps": 12, "percent_of_heat": 2.1}], "heat_capacity_weighted_anharmonic_linewidth_percent_of_frequency": 5.0, "cubic_forces_at_classical_thermal_displacements_percent_of_harmonic": 22, "four_phonon_percent_of_heat_carrying_phonons_scattering": 9, "tunnelling_percent_of_conductivity": 21}, "ground_state": {"method": "r²SCAN", "program": "dft", "energy_above_hull_meV_per_atom": 0, "magnetic_order": "none"}, "notes_on_the_results": {"notes": ["The conductivity would be 9% higher without four-phonon scattering, and unchanged in the relaxation-time approximation.", "Our own correction for the longest sound waves, which phono3py's mesh samples poorly, gives 10% of the conductivity.", "The grains' walls are taken to scatter every phonon. The conductivity in grains includes 0.48 W/(m K) of tunnelling, which was calculated again with the walls' scattering added to the modes' widths. The values by axis within one grain include tunnelling.", "Tunnelling isn't calculated again for the mean values without four-phonon scattering and with one isotope of each element, but is held at 0.48 W/(m K).", "By the fitted force constants, the lowest optical mode at Γ is 86 cm⁻¹, moving the atoms mostly perpendicular to c, with 79% of its kinetic energy on Cd and 15% on Sr; and the lowest mode of the waves that double the cell, at q = (1/2, 0, 1/2), is 64 cm⁻¹, moving the atoms mostly perpendicular to c, with 36% of its kinetic energy on Sr, 32% on Cd, 20% on Pt and 12% on O. A mode can be low because its atoms are heavy, so these shares needn't show which atom is held most loosely.", "At 600 K its phonons are strongly damped. Heat then also shifts their frequencies, which is left out, and can change the value by a third or more.", "A separate calculation of its harmonic spectrum, by frozen waves, found no imaginary mode at its own wavevectors."]}, "run_times": {"this_property": ["Drawing of randomly displaced supercells: 3 s on 4 vCPUs (Intel Xeon).", "r²SCAN single point, 52 runs: from 13 s (110 atoms, 2 k-points) to 36 s (110 atoms, 2×2×2 k-mesh) on 16 vCPUs, summing to 18 min.", "r²SCAN single point, 16 runs: from 30 s to 38 s (both of those: 66 atoms, 4 k-points) on 4 vCPUs (AMD EPYC), summing to 8.9 min.", "r²SCAN DFPT permittivity and Born charges with their ground state (22 atoms, 54 k-points, further k-points of its own for the field's response): 20 s on 16 vCPUs (AMD EPYC).", "phono3py and FourPhonon, phonon Boltzmann transport with three-phonon scattering and randomly sampled four-phonon processes, after a fit of force constants to given forces (22 atoms, 375 three-phonon q-points): 5.3 min on 16 vCPUs (Intel Xeon).", "Together these used 6.8 vCPU-hours."]}}